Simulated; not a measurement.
{"formula": "CaLa2Rh4Sb3", "space_group": "P-4m2", "property": "plasma frequency and Fermi velocity", "method": {"name": "r²SCAN", "program": "The DFT code and BoltzTraP2 26.3.1", "known_error": "In our tests on 28 metals, its plasma frequencies missed the measured ones by 13% in the median and were mostly too high, most of all in the magnets Fe and FeSn, at 1.7 and 2.6 times the measured."}, "notes": ["BoltzTraP2 interpolated the bands from 105 irreducible k-points. The sums over the Fermi surface are at 300 K, without spin–orbit coupling. The plasma frequency is Drude's, unscreened. All electrons are taken to have one mean free path λ, which isn't calculated. Correlations that make electrons heavier are left out.", "These are the figures of the magnetic order that is given, and can change much with that order."], "caution": "The crystal's structure or ground state is in some doubt; see the notes after the results.", "values": {"plasma_frequency_eV": 2.68, "rms_fermi_velocity_1e5_m_per_s": 3.52, "resistivity_times_mean_free_path_1e-16_ohm_m2": 25.4, "lowest_plasma_frequency_eV": 2.29, "highest_plasma_frequency_eV": 2.85, "resistivity_times_mean_free_path_along_best_axis_1e-16_ohm_m2": 21.9, "resistivity_times_mean_free_path_along_worst_axis_1e-16_ohm_m2": 37.4, "spin_polarisation_of_current_percent": 17}, "structure": {"cell": {"a": 4.43, "c": 11.274}, "sites": [["Ca", "1a", 0, 0, 0], ["La", "2g", 0, 0.5, 0.2628], ["Rh", "1c", 0.5, 0.5, 0.5], ["Rh", "1d", 0, 0, 0.5], ["Rh", "2g", 0, 0.5, 0.8534], ["Sb", "1b", 0.5, 0.5, 0], ["Sb", "2g", 0, 0.5, 0.6269]], "relaxed_in": "r²SCAN", "starting_structure": "a calculated one from the Alexandria database"}, "ground_state": {"method": "r²SCAN", "program": "dft", "energy_above_hull_meV_per_atom": 38, "magnetic_order": "ferromagnetic", "kind_of_order_is_decided_in_this_method": false}, "notes_on_the_results": {"notes": ["The plasma frequency is 2.85 eV in the ab plane and 2.29 along c, with a root mean square of 2.68.", "The resistivity times λ is 21.9 × 10⁻¹⁶ Ω m² in the ab plane and 37.4 along c, with a harmonic mean of 25.4.", "The mean plasma frequency is 2.05 eV for the majority spin and 1.72 eV for the minority spin, which add in squares. In these sums the two spins have 0.30 and 0.19 states per eV and atom, with root-mean-square velocities of 3.42 and 3.67 × 10⁵ m/s. With one relaxation time, the current's spin polarisation is 17%, in favour of the majority spin.", "The remaining notes are on the crystal's structure and ground state.", "The magnetic order is undecided, since the lowest states are too close to rank with confidence. DFT often gives a metal weak moments that the real one lacks, so this one's may not be real."]}, "run_times": {"this_property": ["r²SCAN single point with band energies, 3 runs (10 atoms, 512 k-points, spin-polarised): from 28 s (bands at 45 k-points) to 86 s (bands at 320 k-points) on 16 vCPUs (AMD EPYC), summing to 2.6 min.", "BoltzTraP2, band interpolation and Boltzmann transport, 2 runs (10 atoms, 14 bands): 4 s (45 irreducible k-points) and 5 s (105 irreducible k-points) on 4 vCPUs (AMD EPYC).", "Together these used 42 vCPU-minutes."]}}